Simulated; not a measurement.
{"formula": "SiO2", "space_group": "R-3", "property": "electronic permittivity and Born charges", "method": {"name": "HSE06 perturbation theory, with the ions held, on the structure from r²SCAN", "program": "dft", "known_error": "In our tests of HSE06 on 19 crystals without moments, the electronic permittivity was typically 2% from the measured one, and at worst 35% too low."}, "notes": ["The indices and the reflectance, at normal incidence, hold well below the gap and above the vibrations, and the polarisability is by Clausius and Mossotti's relation. A single permittivity is a mean over directions, and the single index and the reflectance follow from the mean electronic permittivity. The principal indices are listed lowest first, and the birefringence is their spread.", "Tensors have x along a and y in the plane of a and b, and a Born tensor is that of the atom at its site's listed position, with a row for each direction of the field. An element's sites are numbered in the structure's order.", "The structure's stability wasn't tested in HSE06.", "The remaining notes are on the crystal's structure and ground state.", "The gap in r²SCAN is typically 20 to 30% too narrow, by our tests."], "caution": "The crystal's structure or ground state is in some doubt; see the notes after the results.", "values": {"electronic_permittivity": 1.91, "refractive_index": 1.38, "principal_refractive_indices": [1.374, 1.384, 1.384], "birefringence": 0.01, "reflectance_below_the_gap": 0.026, "electronic_polarisability_Å3_per_formula_unit": 2.97, "electronic_permittivity_tensor": [[1.92, 0, 0], [0, 1.92, 0], [0, 0, 1.89]], "born_charges_e": [{"site": "Si", "mean": 3.28, "tensor": [[3.53, 0.19, -0.24], [0.18, 3.15, 0.15], [-0.33, -0.42, 3.18]]}, {"site": "O1", "mean": -1.64, "tensor": [[-1.68, 0.18, 0.8], [0.23, -1.14, -0.41], [0.89, -0.37, -2.11]]}, {"site": "O2", "mean": -1.64, "tensor": [[-1.56, -0.84, -0.1], [-0.88, -2.3, -0.27], [-0.01, -0.15, -1.07]]}]}, "measured": ["Measured on SiO2 (amorphous): electronic permittivity 2.13 (293 K, square of refractive index).", "Measured on SiO2 (amorphous): electronic permittivity 2.25.", "Measured on SiO2 (amorphous): electronic permittivity 2.15 (high-frequency dielectric constant).", "Measured on SiO2 (quartz, P3121): refractive index 1.55 (visible range).", "Measured on SiO2 (phase not stated): refractive index 1.55 (average index).", "Measured on SiO2 (amorphous): refractive index 1.46 (infrared).", "Measured on SiO2 (quartz (amethyst), P3121): size of the birefringence 0.009 (single crystal).", "Measured on SiO2 (phase not stated): size of the birefringence 0.009."], "structure": {"cell": {"a": 12.51, "c": 7.118}, "sites": [["Si", "18f", 0.0186, 0.2512, 0.036], ["O", "18f", 0.022, 0.7268, 0.7597], ["O", "18f", 0.0946, 0.8673, 0.0637]], "relaxed_in": "r²SCAN", "starting_structure": "a calculated one from the Materials Project"}, "ground_state": {"method": "r²SCAN", "program": "dft", "energy_above_hull_meV_per_atom": 16, "magnetic_order": "none"}, "notes_on_the_results": {"notes": ["The remaining notes are on the crystal's structure and ground state.", "The crystal lies 16 meV per atom above another structure of this formula, a measured one (COD 9005017) in space group P3_221."]}, "run_times": {"this_property": ["HSE06 single point (18 atoms, 2×2×2 k-mesh): 6 s on 16 vCPUs (Intel Xeon).", "HSE06 DFPT permittivity and Born charges with their ground state (18 atoms, 2×2×2 k-mesh, further k-points of its own for the field's response): 27 s on 16 vCPUs (Intel Xeon).", "Together these used 8.8 vCPU-minutes."]}}